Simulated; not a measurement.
{"formula": "V4FeRu", "space_group": "P4/mmm", "property": "magnetocrystalline anisotropy and orbital moments", "method": {"name": "r²SCAN with spin–orbit coupling, in the projected form, by second variation, summed by tetrahedra", "program": "dft", "known_error": "On 20 ferromagnetic metals in our tests, given their measured structures and orders, it had the measured easy direction for 16 and the anisotropy constant within a factor of two for 10, but another order can reverse its sign. r²SCAN has no unique form for spins that can tilt. On 60 random magnets with small cells, in the DFT code but with smearing, older PAW data and coarser k-meshes, the spin–orbit part in its multicollinear form, which we trust less, differed from the projected form's by a median of 21%, and had the other sign for 6. In the projected form, second variation came within 10% of self-consistent runs for 56 of the 58 of those that had both."}, "notes": ["The anisotropy is for 0 K, and includes the dipolar energy. We haven't tested the orbital moments against measurements.", "The remaining notes are on the crystal's structure and ground state.", "r²SCAN puts the magnetic metals Cr, Fe and Co too low in energy beside many of their compounds, so one that has been made can seem unstable, most of all where that element is among its competing phases.", "r²SCAN can give a metal moments that are too large, or that the real one lacks, and can choose the wrong order."], "caution": "The crystal's structure or ground state is in some doubt; see the notes after the results.", "values": {"anisotropy_constant_MJ_per_m3": 0.047, "anisotropy_energy_meV_per_magnetic_atom": 0.0076, "easy_axis": "c", "direction_is_clear_of_the_k_point_error": false, "orbital_moments_μB": {"spins along c": {"V1": -0.006, "V2": -0.018, "Fe": 0.038, "Ru": 0.01}, "spins along a": {"V1": -0.005, "V2": -0.019, "Fe": 0.039, "Ru": 0.009}}}, "structure": {"cell": {"a": 2.96, "c": 8.917}, "sites": [["V", "2g", 0, 0, 0.3292], ["V", "2h", 0.5, 0.5, 0.162], ["Fe", "1a", 0, 0, 0], ["Ru", "1d", 0.5, 0.5, 0.5]], "relaxed_in": "r²SCAN", "starting_structure": "a calculated one from the Alexandria database"}, "ground_state": {"method": "r²SCAN", "program": "dft", "energy_above_hull_meV_per_atom": 36, "magnetic_order": "ferrimagnetic", "kind_of_order_is_decided_in_this_method": false}, "notes_on_the_results": {"notes": ["In the calculated order, spins are opposed in all of the Fe–V2 pairs at 2.54 Å and in none of the V2–V2 pairs at 2.89 Å. An element's sites are numbered as they come in the structure. The real crystal's pattern can be another.", "Spin–orbit coupling is added to the collinear state by second variation. In r²SCAN the spin moments within atomic spheres are V1 0.46, V2 −1.12, Fe 2.28, Ru −0.22 μB. The magnetic atoms are taken to be those of V2 and Fe.", "The easy axis comes out as c. Spins at right angles to it, along a, cost 0.0076 meV per magnetic atom more, so K = 0.047 MJ/m³, to within about 0.030 from the k-points and how they are summed. K is too near its error, so which direction is easier isn't settled.", "In meV per magnetic atom, the energy along a less that along c is made of +0.0153 from spin–orbit coupling in second variation with smearing, −0.0041 from removing the smearing and −0.0037 from the dipolar fields between the atoms (without a sample's shape). Half the change in each element's spin–orbit energy is V +0.0109, Fe −0.0047, Ru +0.0093. That splits what two elements cause together equally between them, and would add up to the first part if second order were exact.", "Orbital moments are means over a site's atoms, projected on orthogonalised (Löwdin) atomic orbitals, in second variation, and positive where parallel to the atom's spin.", "The dipolar part is summed over the spin density of the run without spin–orbit coupling. It leaves out each atom's field on itself, taking an atom to be all the points that lie nearest to it. With touching spheres as the atoms, it would be −0.0028 meV per magnetic atom, in place of −0.0037.", "In its projected form, r²SCAN sees the spin density only along the direction that is being tested, so a tilt of the spins away from that direction has no exchange field.", "The finest k-mesh has 3,888 points. The directions' energies are summed on it by tetrahedra, which have no smearing but converge more slowly with the k-mesh. The density, the spin and orbital moments and the elements' shares have a Gaussian smearing of 0.1 eV. The PAW data and the cutoff, of 561 eV, are the defaults of the DFT code.", "The remaining notes are on the crystal's structure and ground state.", "The magnetic order is undecided, since the lowest states are too close to rank with confidence."]}, "run_times": {"this_property": ["r²SCAN single point (6 atoms, 486 k-points, spin-polarised): 18 s on 4 vCPUs (Intel Xeon).", "NumPy and SciPy, dipolar sum over the spin density: 4 s on 4 vCPUs (Intel Xeon).", "r²SCAN single point with force-theorem magnetic anisotropy, continued from the converged state (6 atoms, 486 k-points, 3,888-point k-mesh for the non-self-consistent bands, spin-polarised): 2.1 min on 4 vCPUs (Intel Xeon).", "Together these used 10 vCPU-minutes."]}}